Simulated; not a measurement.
{"formula": "MnIn2Se3S", "space_group": "P1", "property": "Bader charges", "method": {"name": "r²SCAN+rVV10, with Bader's analysis of the density", "program": "our DFT code", "known_error": "In our tests on over 100 crystals, our DFT code's and VASP's mean charges of an element differed by 0.01 e in the median, and by about 0.3 e at most, in perchlorates, where our DFT code's match a calculation with all the electrons."}, "notes": ["A Bader charge is not an oxidation state: in a salt it's usually smaller, and in an alloy it also counts how the atoms share the space.", "Our own script averages the atoms' charges, and gives any maximum of the density on a bond between two like atoms of a non-metal or metalloid to those atoms.", "The remaining notes are on the crystal's structure and ground state.", "Without a U, the gap in r²SCAN+rVV10 of a compound with moments on an open d shell can be several times too narrow.", "r²SCAN+rVV10 can choose the wrong magnetic order, or give one to a crystal that really has none."], "values": {"mean_charges_e": {"Mn": 1.14, "In": 1.17, "Se": -0.84, "S": -0.98}, "mean_basin_volumes_Å3": {"Mn": 15.1, "In": 20.3, "Se": 33.9, "S": 30.8}}, "structure": {"cell": {"a": 5.716, "b": 5.747, "c": 6.998, "alpha": 65.81, "beta": 66.05, "gamma": 89.72}, "sites": [["Mn", "1a", 0, 0, 0], ["In", "1a", 0.2412, 0.7553, 0.5105], ["In", "1a", 0.4861, 0.5055, 0.0067], ["Se", "1a", 0.0746, 0.1372, 0.2755], ["Se", "1a", 0.6351, 0.6019, 0.2749], ["Se", "1a", 0.8556, 0.3611, 0.7379], ["S", "1a", 0.3727, 0.8924, 0.7531]], "relaxed_in": "r²SCAN+rVV10", "starting_structure": "a calculated one from the Open Quantum Materials Database"}, "ground_state": {"method": "r²SCAN+rVV10", "program": "our DFT code", "energy_above_hull_meV_per_atom": 24, "magnetic_order": "antiferromagnetic"}, "run_times": {"this_property": ["Our DFT code, r²SCAN+rVV10 single point with Bader charges (14 atoms, 120 k-points, spin-polarised): 57 s on 16 vCPUs (AMD EPYC)."]}}